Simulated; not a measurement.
{"formula": "C12H24MnN6O8", "space_group": "P-1", "property": "Bader charges", "method": {"name": "r²SCAN+rVV10, with Bader's analysis of the density", "program": "our DFT code", "known_error": "In our tests on over 100 crystals, our DFT code's and VASP's mean charges of an element differed by 0.01 e in the median, and by about 0.3 e at most, in perchlorates, where our DFT code's match a calculation with all the electrons."}, "notes": ["Sites are numbered by element in the order of the structure's list, and are given only where an element's atoms differ by 0.05 e or more.", "A Bader charge is not an oxidation state: in a salt it's usually smaller, and in an alloy it also counts how the atoms share the space.", "Our own script averages the atoms' charges, and gives any maximum of the density on a bond between two like atoms of a non-metal or metalloid to those atoms.", "The remaining notes are on the crystal's structure and ground state.", "Without a U, the gap in r²SCAN+rVV10 of a compound with moments on an open d shell can be several times too narrow.", "r²SCAN+rVV10 can choose the wrong magnetic order, or give one to a crystal that really has none."], "caution": "The crystal's structure or ground state is in some doubt; see the notes after the results.", "values": {"mean_charges_e": {"N": -1.33, "H": 0.33, "Mn": 1.56, "C": 0.74, "O": -1.29}, "charges_of_unlike_sites_e": {"H1": 0.63, "H2": 0.1, "H3": 0.51, "H4": 0.48, "H5": 0.64, "H6": 0.62, "H7": 0.08, "H8": 0.64, "H9": 0.08, "H10": 0.09, "H11": 0.04, "H12": 0.04, "C1": 0.59, "C2": 1.13, "C3": 0.5, "C4": 0.55, "C5": 1.7, "C6": -0.06}, "mean_basin_volumes_Å3": {"N": 15.3, "H": 4.5, "Mn": 10.2, "C": 8.7, "O": 16.9}}, "structure": {"cell": {"a": 6.907, "b": 8.558, "c": 9.054, "alpha": 100.74, "beta": 97.19, "gamma": 117.03}, "sites": [["N", "2i", 0.1004, 0.4894, 0.6643], ["N", "2i", 0.1709, 0.2897, 0.9694], ["N", "2i", 0.2496, 0.6253, 0.9276], ["H", "2i", 0.0439, 0.8543, 0.6581], ["H", "2i", 0.0415, 0.1849, 0.7329], ["H", "2i", 0.016, 0.3743, 0.5736], ["H", "2i", 0.1156, 0.6095, 0.6511], ["H", "2i", 0.2855, 0.8789, 0.648], ["H", "2i", 0.2576, 0.8362, 0.9326], ["H", "2i", 0.3097, 0.425, 0.2037], ["H", "2i", 0.3671, 0.0106, 0.0702], ["H", "2i", 0.3128, 0.136, 0.5553], ["H", "2i", 0.3842, 0.7299, 0.1628], ["H", "2i", 0.3599, 0.3444, 0.5179], ["H", "2i", 0.4166, 0.7085, 0.4588], ["Mn", "1a", 0, 0, 0], ["C", "2i", 0.1193, 0.3064, 0.8299], ["C", "2i", 0.1574, 0.476, 0.8065], ["C", "2i", 0.2688, 0.4409, 0.09], ["C", "2i", 0.3072, 0.6067, 0.0669], ["C", "2i", 0.3348, 0.1396, 0.3254], ["C", "2i", 0.4046, 0.2368, 0.4958], ["O", "2i", 0.1293, 0.8251, 0.5899], ["O", "2i", 0.1537, 0.1195, 0.2472], ["O", "2i", 0.2742, 0.9604, 0.9626], ["O", "2i", 0.451, 0.0788, 0.2676]], "relaxed_in": "r²SCAN+rVV10", "starting_structure": "a measured one from the Crystallography Open Database"}, "ground_state": {"method": "r²SCAN+rVV10", "program": "our DFT code", "energy_above_hull_meV_per_atom": 132, "magnetic_order": "ferromagnetic", "kind_of_order_is_decided_in_this_method": false}, "notes_on_the_results": {"notes": ["The remaining notes are on the crystal's structure and ground state.", "Its volume ends 8% smaller than in the measured structure from which it began. The calculation leaves out thermal and zero-point expansion.", "The magnetic order is undecided, since the lowest states are too close to rank with confidence.", "The gap depends on the order: in r²SCAN+rVV10 and on the same k-points, another state, with opposed spins and no net moment, has a gap that is 0.17 eV wider."]}, "run_times": {"this_property": ["Our DFT code, r²SCAN+rVV10 single point with Bader charges (51 atoms, 120 k-points, spin-polarised): 91 s on 16 vCPUs (AMD EPYC)."]}}